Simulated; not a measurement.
{"formula": "C11H14O3S2", "space_group": "P2_1", "property": "spin–orbit splittings at the band edges", "method": {"name": "r²SCAN with spin–orbit coupling", "program": "dft", "known_error": "In our tests on 11 semiconductors with no atom heavier than tellurium, r²SCAN's split-off energies were typically 5% under the measured ones (in Carrier and Wei, arXiv:cond-mat/0403409), while its gaps are usually too narrow, and its spin splittings have had only one test against measurement (Sakano et al., arXiv:1205.3005)."}, "notes": ["The bands, and so the gap, were made self-consistent with spin–orbit coupling, with no atom moved.", "Coordinates of k are in the reciprocal axes of the conventional cell.", "The remaining notes are on the crystal's structure and ground state.", "In a crystal of molecules, the gap in r²SCAN+rVV10 was typically 35 to 45% narrower than by G₀W₀ in our tests."], "caution": "The crystal's structure or ground state is in some doubt; see the notes after the results.", "structure": {"cell": {"a": 8.564, "b": 5.925, "c": 12.03, "beta": 106.78}, "sites": [["C", "2a", 0.0302, 0.0486, 0.3513], ["C", "2a", 0.1566, 0.0717, 0.4691], ["C", "2a", 0.1093, 0.5, 0.1864], ["C", "2a", 0.1759, 0.3547, 1.0091], ["C", "2a", 0.1812, 0.5296, 0.0878], ["C", "2a", 0.2429, 0.3795, 0.9177], ["C", "2a", 0.2557, 0.732, 0.0721], ["C", "2a", 0.3184, 0.5821, 0.9043], ["C", "2a", 0.3572, 0.8465, 0.7225], ["C", "2a", 0.3252, 0.7593, 0.9819], ["C", "2a", 0.4398, 0.8859, 0.6291], ["H", "2a", -0.0476, 0.9018, 0.3487], ["H", "2a", 0.0462, 0.6987, 0.6649], ["H", "2a", -0.0029, 0.4009, 0.1603], ["H", "2a", 0.1022, 0.0591, 0.5404], ["H", "2a", 0.0874, 0.0351, 0.2815], ["H", "2a", 0.0823, 0.6616, 0.2199], ["H", "2a", 0.1172, 0.1968, 1.0191], ["H", "2a", 0.2261, 0.2289, 0.4783], ["H", "2a", 0.1939, 0.4116, 0.259], ["H", "2a", 0.2376, 0.2423, 0.8573], ["H", "2a", 0.261, 0.8697, 0.1325], ["H", "2a", 0.3843, 0.9164, 0.9719], ["H", "2a", 0.4874, 0.0581, 0.6335], ["H", "2a", 0.5354, 0.7621, 0.6315], ["O", "2a", 0.2577, 0.9765, 0.7403], ["O", "2a", 0.2172, 0.6348, 0.484], ["O", "2a", 0.3944, 0.8819, 0.4052], ["S", "2a", 0.3, 0.8484, 0.4866], ["S", "2a", 0.4208, 0.5913, 0.7963]], "relaxed_in": "r²SCAN+rVV10", "starting_structure": "a measured one from the Crystallography Open Database"}, "values": {"r²SCAN_gap_without_the_coupling_eV": 3.45, "r²SCAN_gap_with_the_coupling_eV": 3.45, "valence_top_at": "near k = (0, 0, 0.46)", "conduction_bottom_at": "near k = (0, 0.38, 0.5)", "valence_spin_splitting_meV": 0, "valence_spin_splitting_coefficient_α_eV_Å": "under 0.05", "conduction_spin_splitting_meV": 1}, "ground_state": {"method": "r²SCAN+rVV10", "program": "dft", "energy_above_hull_meV_per_atom": 166, "magnetic_order": "none"}, "notes_on_the_results": {"notes": ["Without the coupling, neither edge is a threefold level that lies clear of the other bands, so no split-off energy is given.", "Spins at the valence edge: the band's two branches lie within 1 meV of each other. Near the zone-boundary point k = (0, 0, 0.5) they have no splitting that is linear in k, or one with a coefficient under 0.05 eV Å.", "Spins at the conduction edge: the band's two branches lie 1.5 meV apart. The edge lies 0.133 Å⁻¹ from the zone-boundary point k = (0, 0.5, 0.5), where time reversal makes them meet, and 24 meV lower than the band there. That is more than the splitting, so the edge has been moved by something else, and no linear coefficient describes it.", "The remaining notes are on the crystal's structure and ground state.", "The crystal's relaxation moved far from the starting structure.", "Its volume ends 8% smaller and its cell's a ends 6% shorter than in the measured structure from which it began. The calculation leaves out thermal and zero-point expansion."]}, "run_times": {"this_property": ["r²SCAN single point, 2 runs (60 atoms): 9 s (18 k-points) and 16 s (80 k-points) on 16 vCPUs (AMD EPYC).", "r²SCAN single point with band energies, 3 runs (60 atoms, 18 k-points): from 11 s (bands at 15 k-points) to 30 s (bands at 56 k-points) on 16 vCPUs (AMD EPYC), summing to 67 s.", "r²SCAN+SOC single point with band energies (60 atoms, 18 k-points, with a search for the band edges over many further k-points): 2.1 min on 16 vCPUs (AMD EPYC).", "Together these used 59 vCPU-minutes."]}}